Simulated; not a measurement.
{"formula": "CsSrF3", "space_group": "Pm-3m", "property": "Seebeck coefficient against doping and temperature", "of": {"carriers": "electrons"}, "method": {"name": "Boltzmann equation at a constant relaxation time, on HSE06's bands with spin–orbit coupling, as our own script fitted them to its levels and r²SCAN's", "program": "The DFT code and BoltzTraP2 26.3.1", "known_error": "In our only tests with gaps over 1 eV in r²SCAN, on three oxides and TiCoSb, whose gaps reach 2.2 eV, it fell short of all 14 measured coefficients, typically by a third."}, "notes": ["BoltzTraP2 interpolated the bands from 109 k-points that symmetry leaves distinct, and misses further points near the edges by about 2 meV.", "Each mass is that of one parabolic band with as many electrons and the same conductivity or Seebeck coefficient.", "While one sign of carrier conducts, the coefficient depends on how the relaxation time changes with energy, and not on its length. The second set of values has scattering in proportion to the density of states, which in doped crystals missed measurements by more, nearly always falling short, and sometimes had the wrong sign.", "The highest power factor is sought among the dopings of 10¹⁷ to 10²¹ per cm³ that give the coefficient the carriers' own sign, and leave the Fermi level within 0.5 eV of the gap.", "Doping only moves the Fermi level in the static crystal's bands, which is crude at 10²¹ per cm³. Phonon drag and polarons are left out, and whether the crystal can be so doped or so heated isn't calculated.", "The remaining notes are on the crystal's structure and ground state.", "The gap of a halide in r²SCAN is typically 25 to 35% too narrow, by our tests."], "caution": "Some of these results are doubtful; see the notes after them.", "structure": {"cell": {"a": 4.763}, "sites": [["Cs", "1a", 0, 0, 0], ["Sr", "1b", 0.5, 0.5, 0.5], ["F", "3c", 0, 0.5, 0.5]], "relaxed_in": "r²SCAN", "starting_structure": "a calculated one from the Materials Project"}, "values": {"net_doping_per_cm3": [1e+18, 1e+19, 1e+20, 1e+21], "seebeck_coefficient_microvolt_per_K": {"300 K": [-395, -205, -64, null], "600 K": [-485, -290, -118, null], "900 K": [-538, -342, -159, null]}, "seebeck_coefficient_with_scattering_by_density_of_states_microvolt_per_K": {"300 K": [-346, -163, -41, null], "600 K": [-437, -244, -82, null], "900 K": [-489, -293, -117, null]}, "conductivity_over_relaxation_time_1e18_per_ohm_m_s": {"300 K": [0.06, 0.59, 5.7, null], "600 K": [0.058, 0.58, 5.6, null], "900 K": [0.057, 0.57, 5.5, null]}, "fermi_level_above_the_conduction_band_bottom_eV": {"300 K": [-0.05, 0.02, 0.16, null], "600 K": [-0.16, -0.04, 0.15, null], "900 K": [-0.29, -0.11, 0.12, null]}, "conductivity_mass_in_electron_masses": {"300 K": [0.47, 0.47, 0.49, null], "600 K": [0.48, 0.48, 0.5, null], "900 K": [0.5, 0.5, 0.51, null]}, "seebeck_mass_in_electron_masses": {"300 K": [0.46, 0.47, 0.47, null], "600 K": [0.47, 0.47, 0.47, null], "900 K": [0.47, 0.47, 0.48, null]}, "highest_power_factor_over_relaxation_time_1e10_W_per_m_K2_s": {"300 K": 2.8, "600 K": 7.9, "900 K": 14}, "doping_at_that_power_factor_per_cm3": {"300 K": 3e+19, "600 K": 8e+19, "900 K": 1e+20}, "seebeck_coefficient_at_that_power_factor_microvolt_per_K": {"300 K": -131, "600 K": -132, "900 K": -135}, "gap_of_these_bands_eV": 8.35}, "ground_state": {"method": "r²SCAN", "program": "dft", "energy_above_hull_meV_per_atom": 18, "magnetic_order": "none"}, "notes_on_the_results": {"notes": ["The bands are r²SCAN's, corrected by a fit to HSE06's own levels at 56 k-points. Near the edges the fit misses a point that is left out of it by about 2 meV, on average.", "The bands have a gap of 8.35 eV, against a gap of 7.14 eV in r²SCAN with spin–orbit coupling.", "Within 0.3 eV of their bottom, the conduction bands have minima at Γ (one valley).", "A null Seebeck coefficient at one doping is where the Fermi level would lie over 0.5 eV beyond the gap, which wasn't calculated."]}, "run_times": {"this_property": ["r²SCAN+SOC single point with band energies, 5 runs (5 atoms, 5×5×5 k-mesh): from 8 s (bands at 9 k-points) to 21 s (bands at 28 k-points) on 4 vCPUs (Intel Xeon), summing to 60 s.", "r²SCAN+SOC single point with band energies (5 atoms, 5×5×5 k-mesh, bands at 86 k-points): 11 s on 16 vCPUs (Intel Xeon).", "Gaussian-process model of a hybrid's correction to the bands, 3 runs: 2 s each on 4 vCPUs (AMD EPYC), summing to 6 s.", "HSE06+SOC single point with band energies, 2 runs (5 atoms, 54 k-points, light settings): 17 s (bands at 28 k-points) and 34 s (bands at 20 k-points) on 16 vCPUs.", "BoltzTraP2, band interpolation and Boltzmann transport (5 atoms, 10 bands, 109 irreducible k-points): 8 s on 4 vCPUs (AMD EPYC).", "BoltzTraP2, band interpolation and search for valleys (5 atoms, 10 bands, 109 irreducible k-points): 5 s on 4 vCPUs (AMD EPYC).", "Together these used 22 vCPU-minutes."]}}